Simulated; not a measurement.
{"formula": "TbAg(C2O4)(SO4)·H2O", "space_group": "C2/m", "property": "quasiparticle band gap", "method": {"name": "G₀W₀ from r²SCAN with our DFT code's correction for the incomplete basis, without phonons or spin–orbit coupling", "program": "Our DFT code, with the basis correction from", "known_error": "In our tests on 29 compounds of Ag, G₀W₀ from r²SCAN with the basis correction and the self-energy's diagonal alone missed 16 measured band gaps by 0.2 eV on average (by 7% in the median) and by 0.4 at worst, and was too wide in 4 and too narrow in 12. It lay from 0.27 eV below to 0.70 eV above the 13 measured optical gaps, which excitons can lower, and differed from them by 9% in the median. Spin–orbit coupling was included in those tests."}, "notes": ["The quasiparticles' weights and the gaps between the same states are interpolated between the mesh's points, where other states can leak into them, and so are only rough.", "Excitons absorb light below this gap: by some tens of meV in a covalent semiconductor, by up to several tenths of an eV in an oxide, and by 1 to 4 eV where molecular ions or separate groups, such as NO₂⁻ or VO₄³⁻, hold them.", "Coordinates of k are in the reciprocal axes of the conventional cell.", "The remaining notes are on the crystal's structure and ground state.", "Tb is calculated as trivalent, with its 4f electrons held in the core, so their moment and levels are left out. Its PAW file is pslibrary's, regenerated with an added f projector that was set by agreement with VASP."], "caution": "Some of these results are doubtful; see the notes after them.", "structure": {"cell": {"a": 13.526, "b": 6.876, "c": 9.011, "beta": 116.12}, "sites": [["Ag", "4i", 0.0818, 0, 0.1665], ["Tb", "4i", 0.2444, 0, 0.7623], ["H", "4i", 0.3053, 0, 0.4813], ["H", "4i", 0.4179, 0, 0.6416], ["C", "4g", 0, 0.39, 0], ["C", "4i", 0.0182, 0, 0.4305], ["S", "4i", 0.3283, 0, 0.2031], ["O", "4i", 0.0557, 0, 0.7154], ["O", "4i", 0.1198, 0, 0.4723], ["O", "4i", 0.2561, 0, 0.0229], ["O", "4i", 0.3378, 0, 0.6006], ["O", "4i", 0.4441, 0, 0.238], ["O", "8j", 0.0896, 0.3083, 0.0892], ["O", "8j", 0.1986, 0.3274, 0.7217]], "relaxed_in": "r²SCAN+rVV10", "starting_structure": "a calculated one from the Materials Project"}, "values": {"band_gap_eV": 6.26, "gap_type": "indirect, but nearly direct", "valence_top_at": "Γ", "conduction_bottom_at": "zone-boundary point k = (1, 0, −0.5)", "least_direct_gap_eV": 6.28, "least_direct_gap_at": "Γ", "numerical_error_eV": 0.25, "quasiparticle_weight_at_valence_top": 0.79, "quasiparticle_weight_at_conduction_bottom": 0.8, "gap_between_the_same_states_in_r²SCAN_eV": 3.39, "gap_between_the_same_states_with_bare_exchange_eV": null}, "ground_state": {"method": "r²SCAN+rVV10", "program": "our DFT code", "energy_above_hull_meV_per_atom": 54, "band_gap_eV": 3.24, "magnetic_order_without_4f_moments": "none"}, "notes_on_the_results": {"notes": ["G₀W₀ starts from r²SCAN without rVV10, whose gap on this structure is 3.26 eV.", "Other k-points, in another valley or along a flat band, lie so near an edge in energy that whether the gap is direct is too close to tell. Taken at face value, the valence band is 0.04 eV lower at the zone-boundary point k = (0.5, 0.5, −0.5) than at Γ, and the conduction band is about as high at the zone-boundary point k = (1, 0, 0) as at the zone-boundary point k = (1, 0, −0.5).", "In r²SCAN+rVV10 the conduction-band bottom is at the zone-boundary point k = (0.5, 0.5, −0.5), where G₀W₀'s band is too near its own bottom to tell which is lower.", "In r²SCAN, G₀W₀'s two edge states come out about 0.1 eV farther apart than r²SCAN's own band edges, either because they are other states or because their levels are interpolated.", "On 16 k-points, with the screening and the empty bands cut off at 100 eV, G₀W₀'s gap is an unconverged 5.93 eV between the final edge states. Extrapolating the mesh, from 8 and 16 points, changes that by −0.02 eV. Our DFT code's own correction for the incomplete basis, taken from two further runs on that finer mesh, one without it and one with it and with the program's own choice of bands and screening cutoff, changes it by +0.35 eV. An edge lies between the mesh's points, where the correction is interpolated. The numerical error is about ±0.25 eV, mostly from the basis. The basis's share of that error isn't measured for this crystal, but is taken as 40% of the correction, and at least 0.25 eV.", "An edge lies at a k-point that only the coarser mesh has, so the gap with bare exchange isn't given.", "The compact d levels of Ag converge very slowly with the basis in GW, so where they form a band edge, the gap rests on our DFT code's correction for that basis, and may be off by a few tenths of an eV.", "The 4f electrons of Tb are held in the core, so this is the gap between the other bands, and any 4f level inside it is missed.", "As is usual, this G₀W₀ takes only the self-energy's diagonal, and linearises the quasiparticle equation. The weights Z are from the runs without the basis correction.", "Our DFT code gives the quasiparticle levels and their correction for the basis, and our own scripts extrapolate them in k-points and interpolate them onto a denser mesh of k-points.", "The remaining notes are on the crystal's structure and ground state.", "Tb's filled 4f level can really lie above the anions' bands, and narrow the gap greatly. Tb₂O₃'s measured optical gap is 3.8 eV (quoted by Gillen et al., arXiv:1208.0503), while in our test HSE06 gave 5.1 with Tb's 4f shell frozen."]}, "run_times": {"this_property": ["Our DFT code, G₀W₀@r²SCAN quasiparticle energies with their ground state, 2 runs (32 atoms, 954 bands, 100 eV screening cutoff): 28 s (2×2×2 k-mesh) and 56 s (16 k-points) on 16 vCPUs (Intel Xeon).", "Our DFT code, r²SCAN+rVV10 single point with band energies (32 atoms, 30 k-points, bands at 4 k-points): 8 s on 16 vCPUs (Intel Xeon).", "Our DFT code, G₀W₀@r²SCAN quasiparticle energies without the basis correction, with their ground state (32 atoms, 16 k-points, 954 bands, 100 eV screening cutoff): 3.8 min on 4 vCPUs (Intel Xeon).", "Our DFT code, G₀W₀@r²SCAN quasiparticle energies with the basis correction, with their ground state (32 atoms, 16 k-points, 597 bands, 100 eV screening cutoff): 3.3 min on 4 vCPUs (Intel Xeon).", "Together these used 53 vCPU-minutes."]}}